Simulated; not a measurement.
{"formula": "Cu2MnSnSe2S2", "space_group": "C2", "property": "infrared spectrum", "method": {"name": "r²SCAN, from the harmonic vibrations at Γ and the Born charges, with those charges from Berry phases, and with the electronic permittivity in PBEsol+U (U = 3.9 eV on Mn)", "program": "dft", "known_error": "In our tests of r²SCAN on 200 measured infrared and Raman lines of 41 crystals, half of the frequencies were within 1.6% and nine in ten within 7%, soft ones worst, but no intensity was compared with a measurement; none of those tests was on a magnet."}, "notes": ["By symmetry, the optical modes are 10A + 11B, seen in both Raman and infrared spectra.", "Only a few kinds of bond are examined in naming a mode's motion, so it may also stretch others.", "The lines are at their harmonic, transverse frequencies. Stability away from Γ wasn't calculated. Intensities are areas, averaged over directions and for a mole of the formula as it's written. A relative one has the largest as 100. Brackets give the direction of the field that is absorbed. Only the main shares of the kinetic energy are given.", "The values leave out spin–orbit coupling.", "The remaining notes are on the crystal's structure and ground state.", "r²SCAN can choose the wrong magnetic order, or give one to a crystal that really has none."], "caution": "Some of these results are doubtful; see the notes after them.", "structure": {"cell": {"a": 12.428, "b": 5.614, "c": 5.63, "beta": 116.69}, "sites": [["Cu", "4c", 0.2503, 0, 0.2788], ["Mn", "2a", 0, 0.4815, 0], ["Sn", "2b", 0, 0.0066, 0.5], ["Se", "4c", 0.138, 0.746, 0.8919], ["S", "4c", 0.1333, 0.2512, 0.3821]], "relaxed_in": "r²SCAN", "starting_structure": "a calculated one from the Open Quantum Materials Database"}, "values": {"infrared_active_lines": 21, "strongest_line_cm-1": null}, "ground_state": {"method": "r²SCAN", "program": "dft", "energy_above_hull_meV_per_atom": 25, "magnetic_order": "antiferromagnetic"}, "notes_on_the_results": {"notes": ["HSE06 gave no electronic permittivity. The response to a field didn't converge with the k-points of our usual mesh, and no finer one was run. So PBEsol stood in for HSE06, with a U of 3.9 eV on Mn. In our tests PBEsol+U's value was 8 to 34% above HSE06's in seven magnets, and 81% in one with a narrow gap, so it doesn't compare well with another crystal's in HSE06. In PBEsol+U the gap is only 0.05 eV, under our limit of 0.1 eV, below which the response to a field may not be converged. So the spectrum's numbers are only as calculated, and none but the number of lines counts as a value.", "The second strongest line, at 294 cm⁻¹, is 91% as strong as the strongest, so a small error could make them change places.", "The Born charges, as means over directions and each element's atoms, are 0.88 for Cu, 2.00 for Mn, 3.07 for Sn, −1.62 for Se and −1.80 for S. A line's dipole needn't follow from the mean Born charges, since their principal values run from −2.34 to −1.06 for Se and from −2.64 to −1.11 for S.", "The highest longitudinal wave lies at 327 cm⁻¹.", "The remaining notes are on the crystal's structure and ground state.", "Without a U, the gap in r²SCAN of a compound with moments on an open d shell can be several times too narrow."]}, "run_times": {"this_property": ["r²SCAN finite-difference Γ-point phonons with their ground state (16 atoms, 120 k-points, spin-polarised): 19 min on 16 vCPUs (Intel Xeon).", "r²SCAN single point with Berry-phase polarisation, 25 runs (16 atoms, 7×7×7 k-mesh, spin-polarised): 1.8 to 9.4 min each on 16 vCPUs, summing to 2.1 h.", "HSE06 single point (16 atoms, 30 k-points, spin-polarised): 86 s on 16 vCPUs (Intel Xeon).", "HSE06 DFPT permittivity and Born charges with their ground state (16 atoms, 30 k-points, spin-polarised): 93 min on 32 vCPUs (Intel Xeon).", "PBEsol+U single point, 4 runs (16 atoms, spin-polarised): from 14 s (25 k-points, light settings) to 24 s (30 k-points) on 4 vCPUs, summing to 82 s.", "PBEsol+U single point (16 atoms, 288 k-points, spin-polarised): 70 s on 16 vCPUs (Intel Xeon).", "PBEsol+U search for the lowest filling of the orbitals, 2 runs (16 atoms, 15 k-points, spin-polarised, light settings): 32 to 36 s each on 4 vCPUs.", "PBEsol+U single point with band energies, 3 runs (16 atoms, 288 k-points, spin-polarised): from 28 s (bands at 5 k-points) to 3.7 min (bands at 183 k-points) on 16 vCPUs, summing to 5.2 min.", "PBEsol+U DFPT permittivity and Born charges with their ground state (16 atoms, 120 k-points, 560-point k-mesh for the density and further k-points of its own for the field's response, spin-polarised): 14 min on 32 vCPUs (Intel Xeon).", "Together these used 98 vCPU-hours."]}}